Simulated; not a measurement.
{"material": "amorphous Sm₀.₇Si₀.₃O₁.₆₅ on GaN", "family": "amorphous insulators on GaN and silicon carbide", "design": {"channel": "GaN", "host": "Sm", "guest": "Si", "share": 0.3, "nitrogen": 0}, "what": "one periodic stack of amorphous Sm₀.₇Si₀.₃O₁.₆₅ and GaN(0001), with two interfaces", "formula": "Ga120Sm28H18N120O75Si12", "method": "Quenched from the melt with the learned potential PET-MAD, and partly relaxed in r²SCAN (our DFT code) with the channel's inner planes held. The barriers use this stack's line-up, HSE06 edges for the channel, and dielectric-dependent PBE0 edges for the vibrating glass. The channel is two mirrored halves, whose backs are capped with hydrogen and face each other across a gap.", "check_against_measurements": {"summary": "Barriers for holes were compared with 18 photoemission values from three groups, mostly of simple oxides on GaN. A change of insulator within one group's values was 0.63 eV off, against 1.03 eV for predicting no change, but among the metal oxides alone it was hardly better than predicting no change. Barriers for electrons failed the same check (1.6 eV off, no better than no change), and oxynitrides, the interface's own dipole and the other properties are unchecked.", "properties": {"barrier for holes": {"bar": "missed, with an error in a change of 0.63 eV, where 0.5 was allowed and predicting no change gives 1.03", "least_change_taken_as_resolved": "0.65 eV"}}, "failed": {"barrier for electrons": "an error in a change of 1.63 eV, against a bar of 0.50 and 1.60 for predicting no change"}}, "known_limit": "Against 12 measured cases on GaN and SiC, ten of this method's conduction edges were within about 0.8 eV, as often high as low. MgO's was about 3 eV too low, and that of an oxide of Al and Ti 1.5 eV too high. So a change in the barrier for electrons between insulators was no better than predicting none. Where our DFT code holds a lanthanide's 4f shell in the core, it uses pslibrary's PAW files with an added f projector. That projector was set by agreement with VASP, so a repeat in VASP isn't wholly independent.", "caveats": ["The learned potential treated Sm as Y. DFT has Sm with its 4f shell in the core, so the edges leave out any 4f levels.", "By our own rule, a cell is partly crystallised if its cations' strongest Bragg peak is over half a perfect crystal's. Glassy ones have 0.15 to 0.4 of it, and some lie between.", "The hybrid's gaps of these glasses can miss those of real films by about 2 eV either way. Silica's is 9.9 eV against a measured 8.9 (Afanas'ev and Stesmans, 2000), and MgO's barriers on GaN are 2.3 eV for holes and 0.1 for electrons, against a measured 1.2 and 2.8 (Supardan and colleagues, 2019)."], "quench_ps": 13.8, "partly_crystallised": false, "strongest_bragg_peak_of_the_cations": 0.198, "barriers_ev": {"electrons": 1.314, "holes": 1.637}, "r2scan_gap_at_one_k_point_ev": 2.258, "largest_force_left_ev_angstrom": 0.101, "structure_from_learned_potential": {"lattice_angstrom": [[9.567, 5.524, 0.0], [-9.567, 5.524, 0.0], [0.0, 0.0, 45.843]], "sites_fractional": [["Ga", 0.9978, 0.5, 0.6135], ["Ga", 0.1633, 0.8381, 0.6117], ["Ga", 0.9989, 0.0042, 0.6116], ["Ga", 0.163, 0.3316, 0.6099], ["Ga", 0.3339, 0.6643, 0.612], ["Ga", 0.3296, 0.1732, 0.6107], ["Ga", 0.4985, 0.5004, 0.6112], ["Ga", 0.6635, 0.8352, 0.615], ["Ga", 0.4988, 0.0006, 0.6112], ["Ga", 0.6574, 0.325, 0.6127], ["Ga", 0.8302, 0.6672, 0.6129], ["Ga", 0.831, 0.1679, 0.6118], ["N", 0.1662, 0.6693, 0.5989], ["N", 0.3334, 0.0048, 0.5987], ["N", 0.1628, 0.1658, 0.5961], ["N", 0.3307, 0.4983, 0.5972], ["N", 0.4987, 0.8333, 0.5984], ["N", 0.4974, 0.3341, 0.5969], ["N", 0.6651, 0.6717, 0.5989], ["N", 0.8297, 0.9997, 0.5989], ["N", 0.6652, 0.1653, 0.5972], ["N", 0.8284, 0.4972, 0.5995], ["N", 0.9954, 0.8348, 0.598], ["N", 0.9959, 0.3333, 0.598], ["Ga", 0.1666, 0.6667, 0.556], ["Ga", 0.3335, 0.0007, 0.5556], ["Ga", 0.1661, 0.1663, 0.5545], ["Ga", 0.3333, 0.4999, 0.5551], ["Ga", 0.5004, 0.8331, 0.5558], ["Ga", 0.5, 0.3336, 0.555], ["Ga", 0.6669, 0.6681, 0.5561], ["Ga", 0.8324, 0.9995, 0.556], ["Ga", 0.6667, 0.1669, 0.5552], ["Ga", 0.8327, 0.4995, 0.5564], ["Ga", 0.9991, 0.8334, 0.5555], ["Ga", 0.9991, 0.3334, 0.5554], ["N", 0.0, 0.5, 0.5414], ["N", 0.1667, 0.8333, 0.5414], ["N", 0.0, 0.0, 0.5414], ["N", 0.1667, 0.3333, 0.5414], ["N", 0.3333, 0.6667, 0.5414], ["N", 0.3333, 0.1667, 0.5414], ["N", 0.5, 0.5, 0.5414], ["N", 0.6667, 0.8333, 0.5414], ["N", 0.5, 0.0, 0.5414], ["N", 0.6667, 0.3333, 0.5414], ["N", 0.8333, 0.6667, 0.5414], ["N", 0.8333, 0.1667, 0.5414], ["Ga", 0.0, 0.5, 0.4987], ["Ga", 0.1667, 0.8333, 0.4987], ["Ga", 0.0, 0.0, 0.4987], ["Ga", 0.1667, 0.3333, 0.4987], ["Ga", 0.3333, 0.6667, 0.4987], ["Ga", 0.3333, 0.1667, 0.4987], ["Ga", 0.5, 0.5, 0.4987], ["Ga", 0.6667, 0.8333, 0.4987], ["Ga", 0.5, 0.0, 0.4987], ["Ga", 0.6667, 0.3333, 0.4987], ["Ga", 0.8333, 0.6667, 0.4987], ["Ga", 0.8333, 0.1667, 0.4987], ["N", 0.1667, 0.6667, 0.4848], ["N", 0.3333, 1.0, 0.4848], ["N", 0.1667, 0.1667, 0.4848], ["N", 0.3333, 0.5, 0.4848], ["N", 0.5, 0.8333, 0.4848], ["N", 0.5, 0.3333, 0.4848], ["N", 0.6667, 0.6667, 0.4848], ["N", 0.8333, 1.0, 0.4848], ["N", 0.6667, 0.1667, 0.4848], ["N", 0.8333, 0.5, 0.4848], ["N", 0.0, 0.8333, 0.4848], ["N", 1.0, 0.3333, 0.4848], ["Ga", 0.1667, 0.6667, 0.4421], ["Ga", 0.3333, 1.0, 0.4421], ["Ga", 0.1667, 0.1667, 0.4421], ["Ga", 0.3333, 0.5, 0.4421], ["Ga", 0.5, 0.8333, 0.4421], ["Ga", 0.5, 0.3333, 0.4421], ["Ga", 0.6667, 0.6667, 0.4421], ["Ga", 0.8333, 1.0, 0.4421], ["Ga", 0.6667, 0.1667, 0.4421], ["Ga", 0.8333, 0.5, 0.4421], ["Ga", 0.0, 0.8333, 0.4421], ["Ga", 1.0, 0.3333, 0.4421], ["N", 0.0, 0.5, 0.4281], ["N", 0.1667, 0.8333, 0.4281], ["N", 0.0, 0.0, 0.4281], ["N", 0.1667, 0.3333, 0.4281], ["N", 0.3333, 0.6667, 0.4281], ["N", 0.3333, 0.1667, 0.4281], ["N", 0.5, 0.5, 0.4281], ["N", 0.6667, 0.8333, 0.4281], ["N", 0.5, 0.0, 0.4281], ["N", 0.6667, 0.3333, 0.4281], ["N", 0.8333, 0.6667, 0.4281], ["N", 0.8333, 0.1667, 0.4281], ["Ga", 0.0, 0.5, 0.3854], ["Ga", 0.1667, 0.8333, 0.3854], ["Ga", 0.0, 0.0, 0.3854], ["Ga", 0.1667, 0.3333, 0.3854], ["Ga", 0.3333, 0.6667, 0.3854], ["Ga", 0.3333, 0.1667, 0.3854], ["Ga", 0.5, 0.5, 0.3854], ["Ga", 0.6667, 0.8333, 0.3854], ["Ga", 0.5, 0.0, 0.3854], ["Ga", 0.6667, 0.3333, 0.3854], ["Ga", 0.8333, 0.6667, 0.3854], ["Ga", 0.8333, 0.1667, 0.3854], ["N", 0.1667, 0.6667, 0.3715], ["N", 0.3333, 1.0, 0.3715], ["N", 0.1667, 0.1667, 0.3715], ["N", 0.3333, 0.5, 0.3715], ["N", 0.5, 0.8333, 0.3715], ["N", 0.5, 0.3333, 0.3715], ["N", 0.6667, 0.6667, 0.3715], ["N", 0.8333, 1.0, 0.3715], ["N", 0.6667, 0.1667, 0.3715], ["N", 0.8333, 0.5, 0.3715], ["N", 0.0, 0.8333, 0.3715], ["N", 1.0, 0.3333, 0.3715], ["H", 0.3333, 1.0, 0.3492], ["H", 0.1667, 0.1667, 0.3492], ["H", 0.3333, 0.5, 0.3492], ["H", 0.5, 0.8333, 0.3492], ["H", 0.6667, 0.6667, 0.3492], ["H", 0.6667, 0.1667, 0.3492], ["H", 0.8333, 0.5, 0.3492], ["H", 0.0, 0.8333, 0.3492], ["H", 1.0, 0.3333, 0.3492], ["Ga", 0.004, 0.4993, 0.9989], ["Ga", 0.1693, 0.8374, 0.9999], ["Ga", 0.0042, 0.0028, 0.0007], ["Ga", 0.1679, 0.3336, 0.006], ["Ga", 0.3381, 0.6676, 0.0027], ["Ga", 0.3386, 0.1683, 0.9976], ["Ga", 0.5028, 0.4982, 0.006], ["Ga", 0.6691, 0.8257, 0.9997], ["Ga", 0.5036, 0.9986, 0.995], ["Ga", 0.6737, 0.331, 0.9981], ["Ga", 0.8357, 0.6657, 0.9989], ["Ga", 0.8316, 0.1579, 0.9988], ["N", 0.1693, 0.6679, 0.0134], ["N", 0.3394, 0.002, 0.0122], ["N", 0.1734, 0.167, 0.0149], ["N", 0.336, 0.5023, 0.0174], ["N", 0.5046, 0.8354, 0.013], ["N", 0.5058, 0.3299, 0.0137], ["N", 0.6718, 0.6643, 0.0156], ["N", 0.8343, 0.9955, 0.0141], ["N", 0.6669, 0.1622, 0.0128], ["N", 0.8373, 0.4996, 0.0129], ["N", 0.001, 0.833, 0.0139], ["N", 0.996, 0.3293, 0.0141], ["Ga", 0.1664, 0.6667, 0.0564], ["Ga", 0.3353, 0.0007, 0.0553], ["Ga", 0.1681, 0.1654, 0.0571], ["Ga", 0.3338, 0.5011, 0.0588], ["Ga", 0.5015, 0.8354, 0.056], ["Ga", 0.5008, 0.3309, 0.0565], ["Ga", 0.6688, 0.6679, 0.0574], ["Ga", 0.8335, 0.9998, 0.0564], ["Ga", 0.6661, 0.1654, 0.0554], ["Ga", 0.8333, 0.4998, 0.0558], ["Ga", 0.9998, 0.8329, 0.0563], ["Ga", 0.9976, 0.3326, 0.0568], ["N", 0.0, 0.5, 0.0706], ["N", 0.1667, 0.8333, 0.0706], ["N", 0.0, 0.0, 0.0706], ["N", 0.1667, 0.3333, 0.0706], ["N", 0.3333, 0.6667, 0.0706], ["N", 0.3333, 0.1667, 0.0706], ["N", 0.5, 0.5, 0.0706], ["N", 0.6667, 0.8333, 0.0706], ["N", 0.5, 0.0, 0.0706], ["N", 0.6667, 0.3333, 0.0706], ["N", 0.8333, 0.6667, 0.0706], ["N", 0.8333, 0.1667, 0.0706], ["Ga", 0.0, 0.5, 0.1133], ["Ga", 0.1667, 0.8333, 0.1133], ["Ga", 0.0, 0.0, 0.1133], ["Ga", 0.1667, 0.3333, 0.1133], ["Ga", 0.3333, 0.6667, 0.1133], ["Ga", 0.3333, 0.1667, 0.1133], ["Ga", 0.5, 0.5, 0.1133], ["Ga", 0.6667, 0.8333, 0.1133], ["Ga", 0.5, 0.0, 0.1133], ["Ga", 0.6667, 0.3333, 0.1133], ["Ga", 0.8333, 0.6667, 0.1133], ["Ga", 0.8333, 0.1667, 0.1133], ["N", 0.1667, 0.6667, 0.1273], ["N", 0.3333, 1.0, 0.1273], ["N", 0.1667, 0.1667, 0.1273], ["N", 0.3333, 0.5, 0.1273], ["N", 0.5, 0.8333, 0.1273], ["N", 0.5, 0.3333, 0.1273], ["N", 0.6667, 0.6667, 0.1273], ["N", 0.8333, 1.0, 0.1273], ["N", 0.6667, 0.1667, 0.1273], ["N", 0.8333, 0.5, 0.1273], ["N", 0.0, 0.8333, 0.1273], ["N", 1.0, 0.3333, 0.1273], ["Ga", 0.1667, 0.6667, 0.17], ["Ga", 0.3333, 1.0, 0.17], ["Ga", 0.1667, 0.1667, 0.17], ["Ga", 0.3333, 0.5, 0.17], ["Ga", 0.5, 0.8333, 0.17], ["Ga", 0.5, 0.3333, 0.17], ["Ga", 0.6667, 0.6667, 0.17], ["Ga", 0.8333, 1.0, 0.17], ["Ga", 0.6667, 0.1667, 0.17], ["Ga", 0.8333, 0.5, 0.17], ["Ga", 0.0, 0.8333, 0.17], ["Ga", 1.0, 0.3333, 0.17], ["N", 0.0, 0.5, 0.1839], ["N", 0.1667, 0.8333, 0.1839], ["N", 0.0, 0.0, 0.1839], ["N", 0.1667, 0.3333, 0.1839], ["N", 0.3333, 0.6667, 0.1839], ["N", 0.3333, 0.1667, 0.1839], ["N", 0.5, 0.5, 0.1839], ["N", 0.6667, 0.8333, 0.1839], ["N", 0.5, 0.0, 0.1839], ["N", 0.6667, 0.3333, 0.1839], ["N", 0.8333, 0.6667, 0.1839], ["N", 0.8333, 0.1667, 0.1839], ["Ga", 0.0, 0.5, 0.2266], ["Ga", 0.1667, 0.8333, 0.2266], ["Ga", 0.0, 0.0, 0.2266], ["Ga", 0.1667, 0.3333, 0.2266], ["Ga", 0.3333, 0.6667, 0.2266], ["Ga", 0.3333, 0.1667, 0.2266], ["Ga", 0.5, 0.5, 0.2266], ["Ga", 0.6667, 0.8333, 0.2266], ["Ga", 0.5, 0.0, 0.2266], ["Ga", 0.6667, 0.3333, 0.2266], ["Ga", 0.8333, 0.6667, 0.2266], ["Ga", 0.8333, 0.1667, 0.2266], ["N", 0.1667, 0.6667, 0.2406], ["N", 0.3333, 1.0, 0.2406], ["N", 0.1667, 0.1667, 0.2406], ["N", 0.3333, 0.5, 0.2406], ["N", 0.5, 0.8333, 0.2406], ["N", 0.5, 0.3333, 0.2406], ["N", 0.6667, 0.6667, 0.2406], ["N", 0.8333, 1.0, 0.2406], ["N", 0.6667, 0.1667, 0.2406], ["N", 0.8333, 0.5, 0.2406], ["N", 0.0, 0.8333, 0.2406], ["N", 1.0, 0.3333, 0.2406], ["H", 0.3333, 1.0, 0.2628], ["H", 0.1667, 0.1667, 0.2628], ["H", 0.3333, 0.5, 0.2628], ["H", 0.5, 0.8333, 0.2628], ["H", 0.6667, 0.6667, 0.2628], ["H", 0.6667, 0.1667, 0.2628], ["H", 0.8333, 0.5, 0.2628], ["H", 0.0, 0.8333, 0.2628], ["H", 1.0, 0.3333, 0.2628], ["O", 0.415, 0.9472, 0.8042], ["Sm", 0.0232, 0.0838, 0.7312], ["Sm", 0.1921, 0.6951, 0.6729], ["O", 0.6723, 0.3629, 0.7648], ["O", 0.8347, 0.7165, 0.7921], ["Sm", 0.7331, 0.2054, 0.737], ["O", 0.0513, 0.6062, 0.8157], ["O", 0.2186, 0.8232, 0.8535], ["O", 0.8634, 0.8981, 0.7117], ["O", 0.4767, 0.5022, 0.9662], ["Sm", 0.3404, 0.484, 0.6791], ["O", 0.33, 0.8917, 0.7034], ["Sm", 0.489, 0.7985, 0.7936], ["O", 0.1973, 0.2944, 0.8081], ["O", 0.3506, 0.1851, 0.9567], ["O", 0.7604, 0.5709, 0.7206], ["O", 0.9607, 0.9289, 0.8506], ["O", 0.0243, 0.6761, 0.7055], ["Sm", 0.0033, 0.6132, 0.8661], ["O", 0.1537, 0.256, 0.6977], ["O", 0.8256, 0.6694, 0.6529], ["O", 0.5329, 0.5422, 0.8484], ["O", 0.2936, 0.5987, 0.7817], ["O", 0.1584, 0.8498, 0.6515], ["O", 0.1834, 0.5284, 0.7043], ["Sm", 0.5388, 0.4338, 0.7409], ["O", 0.9806, 0.1541, 0.8666], ["Sm", 0.6362, 0.8083, 0.7158], ["O", 0.1609, 0.8381, 0.9597], ["Sm", 0.1894, 0.6262, 0.7451], ["Si", 0.3364, 0.4964, 0.9533], ["Sm", 0.1952, 0.8619, 0.8061], ["Si", 0.8926, 0.5456, 0.7219], ["O", 0.8386, 0.3921, 0.7065], ["O", 0.6107, 0.2885, 0.6513], ["O", 0.8506, 0.9185, 0.902], ["O", 0.4268, 0.2598, 0.8232], ["O", 0.5891, 0.4053, 0.9064], ["Si", 0.3401, 0.7929, 0.864], ["O", 0.9236, 0.2073, 0.7285], ["O", 0.368, 0.6981, 0.8396], ["O", 0.5037, 0.498, 0.6508], ["Sm", 0.7295, 0.7389, 0.8562], ["O", 0.6496, 0.7682, 0.7632], ["Si", 0.6637, 0.0183, 0.6655], ["Sm", 0.3951, 0.5636, 0.878], ["O", 0.1654, 0.0463, 0.6954], ["O", 0.3345, 0.6391, 0.9608], ["O", 0.0188, 0.501, 0.9585], ["O", 0.9395, 0.3906, 0.8808], ["Sm", 0.1634, 0.4784, 0.8168], ["O", 0.0447, 0.2846, 0.9145], ["O", 0.1538, 0.3052, 0.6497], ["Sm", 0.6376, 0.5913, 0.9325], ["Sm", 0.8406, 0.5266, 0.7946], ["Sm", 0.518, 0.1742, 0.7894], ["O", 0.8226, 0.1369, 0.9587], ["O", 0.281, 0.6885, 0.8923], ["Sm", 0.9944, 0.8473, 0.9345], ["O", 0.3016, 0.1821, 0.6513], ["O", 0.1833, 0.0591, 0.804], ["O", 0.1751, 0.4147, 0.8625], ["Si", 0.7751, 0.2138, 0.8177], ["O", 0.4494, 0.8208, 0.7443], ["O", 0.6575, 0.0264, 0.7009], ["O", 0.6901, 0.3218, 0.9578], ["O", 0.4977, 0.3075, 0.7043], ["O", 0.3398, 0.4539, 0.92], ["O", 0.235, 0.8438, 0.7577], ["O", 0.3704, 0.2665, 0.7697], ["O", 0.1972, 0.3635, 0.9664], ["Sm", 0.5935, 0.3848, 0.858], ["O", 0.7049, 0.1075, 0.8455], ["Si", 0.3789, 0.9184, 0.7372], ["O", 0.6632, 0.7969, 0.9604], ["O", 0.4935, 0.9187, 0.875], ["Si", 0.0342, 0.3144, 0.8806], ["Si", 0.2979, 0.2296, 0.8017], ["O", 0.7064, 0.1362, 0.7868], ["Sm", 0.5187, 0.1952, 0.9291], ["O", 0.5192, 0.1674, 0.8755], ["Si", 0.9815, 0.0141, 0.8809], ["Sm", 0.9962, 0.094, 0.8172], ["Sm", 0.1765, 0.2016, 0.9351], ["Si", 0.1575, 0.1587, 0.669], ["O", 0.8298, 0.6715, 0.9585], ["O", 0.6646, 0.8754, 0.6559], ["O", 0.7213, 0.327, 0.8224], ["Sm", 0.9812, 0.8366, 0.6806], ["O", 0.341, 0.6497, 0.6519], ["O", 0.1189, 0.0494, 0.8996], ["O", 0.5074, 0.5822, 0.7117], ["O", 0.913, 0.9796, 0.7761], ["O", 0.0188, 0.4973, 0.653], ["Sm", 0.9916, 0.329, 0.6839], ["Si", 0.7811, 0.8254, 0.7853], ["Sm", 0.8704, 0.3195, 0.9332], ["O", 0.0167, 0.0297, 0.6523], ["O", 0.9593, 0.5397, 0.754], ["Sm", 0.6593, 0.4729, 0.6745], ["O", 0.6938, 0.1315, 0.9043], ["O", 0.8059, 0.5875, 0.8527], ["Sm", 0.6725, 0.947, 0.9317], ["O", 0.4873, 0.0821, 0.7433], ["O", 0.8081, 0.1566, 0.6534], ["O", 0.5112, 0.9951, 0.9543], ["O", 0.025, 0.6995, 0.908], ["O", 0.0309, 0.0271, 0.9611], ["Si", 0.6054, 0.0871, 0.8736], ["O", 0.7124, 0.8504, 0.8156], ["Sm", 0.4088, 0.1087, 0.6811], ["O", 0.9422, 0.276, 0.8161], ["O", 0.5991, 0.7069, 0.8979], ["O", 0.5199, 0.0086, 0.6522], ["Sm", 0.1807, 0.6856, 0.9356]]}, "structure_after_r2scan": {"lattice_angstrom": [[9.567, 5.524, 0.0], [-9.567, 5.524, 0.0], [0.0, 0.0, 45.843]], "sites_fractional": [["Ga", 0.9969, 0.4981, 0.6127], ["Ga", 0.1673, 0.8402, 0.6118], ["Ga", 0.0005, 0.0026, 0.6113], ["Ga", 0.164, 0.33, 0.6094], ["Ga", 0.3382, 0.6612, 0.6104], ["Ga", 0.3314, 0.1733, 0.6102], ["Ga", 0.5037, 0.5014, 0.6103], ["Ga", 0.6659, 0.8348, 0.6144], ["Ga", 0.4991, 0.999, 0.6109], ["Ga", 0.6569, 0.3215, 0.6119], ["Ga", 0.8332, 0.6688, 0.6117], ["Ga", 0.8323, 0.1669, 0.6103], ["N", 0.1683, 0.6687, 0.5993], ["N", 0.336, 0.0058, 0.5983], ["N", 0.1638, 0.1643, 0.5958], ["N", 0.3331, 0.4943, 0.5965], ["N", 0.5009, 0.8331, 0.5979], ["N", 0.4993, 0.3331, 0.5965], ["N", 0.6686, 0.6735, 0.598], ["N", 0.8324, 0.9991, 0.5984], ["N", 0.6653, 0.1631, 0.5967], ["N", 0.8276, 0.4957, 0.5992], ["N", 0.9997, 0.8354, 0.5977], ["N", 0.9977, 0.3333, 0.5974], ["Ga", 0.1668, 0.6669, 0.5561], ["Ga", 0.3339, 0.001, 0.5555], ["Ga", 0.1662, 0.166, 0.5544], ["Ga", 0.3335, 0.4991, 0.5547], ["Ga", 0.501, 0.8335, 0.5555], ["Ga", 0.5001, 0.3334, 0.5548], ["Ga", 0.6673, 0.6686, 0.5556], ["Ga", 0.8329, 0.9992, 0.5558], ["Ga", 0.6665, 0.1666, 0.5549], ["Ga", 0.8323, 0.4991, 0.5562], ["Ga", 0.9999, 0.8337, 0.5554], ["Ga", 0.9995, 0.3335, 0.5551], ["N", 0.0, 0.5, 0.5414], ["N", 0.1667, 0.8333, 0.5414], ["N", 0.0, 0.0, 0.5414], ["N", 0.1667, 0.3333, 0.5414], ["N", 0.3333, 0.6667, 0.5414], ["N", 0.3333, 0.1667, 0.5414], ["N", 0.5, 0.5, 0.5414], ["N", 0.6667, 0.8333, 0.5414], ["N", 0.5, 0.0, 0.5414], ["N", 0.6667, 0.3333, 0.5414], ["N", 0.8333, 0.6667, 0.5414], ["N", 0.8333, 0.1667, 0.5414], ["Ga", 0.0, 0.5, 0.4987], ["Ga", 0.1667, 0.8333, 0.4987], ["Ga", 0.0, 0.0, 0.4987], ["Ga", 0.1667, 0.3333, 0.4987], ["Ga", 0.3333, 0.6667, 0.4987], ["Ga", 0.3333, 0.1667, 0.4987], ["Ga", 0.5, 0.5, 0.4987], ["Ga", 0.6667, 0.8333, 0.4987], ["Ga", 0.5, 0.0, 0.4987], ["Ga", 0.6667, 0.3333, 0.4987], ["Ga", 0.8333, 0.6667, 0.4987], ["Ga", 0.8333, 0.1667, 0.4987], ["N", 0.1667, 0.6667, 0.4848], ["N", 0.3333, 1.0, 0.4848], ["N", 0.1667, 0.1667, 0.4848], ["N", 0.3333, 0.5, 0.4848], ["N", 0.5, 0.8333, 0.4848], ["N", 0.5, 0.3333, 0.4848], ["N", 0.6667, 0.6667, 0.4848], ["N", 0.8333, 1.0, 0.4848], ["N", 0.6667, 0.1667, 0.4848], ["N", 0.8333, 0.5, 0.4848], ["N", 0.0, 0.8333, 0.4848], ["N", 1.0, 0.3333, 0.4848], ["Ga", 0.1667, 0.6667, 0.4421], ["Ga", 0.3333, 1.0, 0.4421], ["Ga", 0.1667, 0.1667, 0.4421], ["Ga", 0.3333, 0.5, 0.4421], ["Ga", 0.5, 0.8333, 0.4421], ["Ga", 0.5, 0.3333, 0.4421], ["Ga", 0.6667, 0.6667, 0.4421], ["Ga", 0.8333, 1.0, 0.4421], ["Ga", 0.6667, 0.1667, 0.4421], ["Ga", 0.8333, 0.5, 0.4421], ["Ga", 0.0, 0.8333, 0.4421], ["Ga", 1.0, 0.3333, 0.4421], ["N", 0.0, 0.5, 0.4281], ["N", 0.1667, 0.8333, 0.4281], ["N", 0.0, 0.0, 0.4281], ["N", 0.1667, 0.3333, 0.4281], ["N", 0.3333, 0.6667, 0.4281], ["N", 0.3333, 0.1667, 0.4281], ["N", 0.5, 0.5, 0.4281], ["N", 0.6667, 0.8333, 0.4281], ["N", 0.5, 0.0, 0.4281], ["N", 0.6667, 0.3333, 0.4281], ["N", 0.8333, 0.6667, 0.4281], ["N", 0.8333, 0.1667, 0.4281], ["Ga", 0.0, 0.5, 0.3854], ["Ga", 0.1667, 0.8333, 0.3854], ["Ga", 0.0, 0.0, 0.3854], ["Ga", 0.1667, 0.3333, 0.3854], ["Ga", 0.3333, 0.6667, 0.3854], ["Ga", 0.3333, 0.1667, 0.3854], ["Ga", 0.5, 0.5, 0.3854], ["Ga", 0.6667, 0.8333, 0.3854], ["Ga", 0.5, 0.0, 0.3854], ["Ga", 0.6667, 0.3333, 0.3854], ["Ga", 0.8333, 0.6667, 0.3854], ["Ga", 0.8333, 0.1667, 0.3854], ["N", 0.1667, 0.6667, 0.3715], ["N", 0.3333, 1.0, 0.3715], ["N", 0.1667, 0.1667, 0.3715], ["N", 0.3333, 0.5, 0.3715], ["N", 0.5, 0.8333, 0.3715], ["N", 0.5, 0.3333, 0.3715], ["N", 0.6667, 0.6667, 0.3715], ["N", 0.8333, 1.0, 0.3715], ["N", 0.6667, 0.1667, 0.3715], ["N", 0.8333, 0.5, 0.3715], ["N", 0.0, 0.8333, 0.3715], ["N", 1.0, 0.3333, 0.3715], ["H", 0.3333, 1.0, 0.3492], ["H", 0.1667, 0.1667, 0.3492], ["H", 0.3333, 0.5, 0.3492], ["H", 0.5, 0.8333, 0.3492], ["H", 0.6667, 0.6667, 0.3492], ["H", 0.6667, 0.1667, 0.3492], ["H", 0.8333, 0.5, 0.3492], ["H", 0.0, 0.8333, 0.3492], ["H", 1.0, 0.3333, 0.3492], ["Ga", 0.0001, 0.498, 1.0], ["Ga", 0.1651, 0.8411, 0.0001], ["Ga", 0.0029, 0.0067, 0.0018], ["Ga", 0.1652, 0.3345, 0.0062], ["Ga", 0.3369, 0.6705, 0.0029], ["Ga", 0.3367, 0.1693, 0.999], ["Ga", 0.4994, 0.4999, 0.0072], ["Ga", 0.6752, 0.8291, 0.9998], ["Ga", 0.5007, 0.9972, 0.996], ["Ga", 0.6688, 0.3315, 0.998], ["Ga", 0.8314, 0.6612, 0.0006], ["Ga", 0.8283, 0.158, 0.9985], ["N", 0.1676, 0.6707, 0.0131], ["N", 0.3372, 0.002, 0.0128], ["N", 0.173, 0.1697, 0.0155], ["N", 0.3325, 0.5043, 0.0177], ["N", 0.5069, 0.8354, 0.0128], ["N", 0.5037, 0.3322, 0.0142], ["N", 0.6694, 0.6648, 0.0162], ["N", 0.8338, 0.9993, 0.0148], ["N", 0.6638, 0.163, 0.0127], ["N", 0.8337, 0.496, 0.014], ["N", 0.9966, 0.834, 0.0142], ["N", 0.9931, 0.3285, 0.0144], ["Ga", 0.1661, 0.6673, 0.0564], ["Ga", 0.3349, 0.0005, 0.0557], ["Ga", 0.168, 0.166, 0.0575], ["Ga", 0.3331, 0.5012, 0.0591], ["Ga", 0.5022, 0.8353, 0.056], ["Ga", 0.5009, 0.3312, 0.0568], ["Ga", 0.6686, 0.6683, 0.0578], ["Ga", 0.8333, 0.0005, 0.0568], ["Ga", 0.6659, 0.1659, 0.0554], ["Ga", 0.8325, 0.4989, 0.0563], ["Ga", 0.9992, 0.8332, 0.0566], ["Ga", 0.9969, 0.3321, 0.0569], ["N", 0.0, 0.5, 0.0706], ["N", 0.1667, 0.8333, 0.0706], ["N", 0.0, 0.0, 0.0706], ["N", 0.1667, 0.3333, 0.0706], ["N", 0.3333, 0.6667, 0.0706], ["N", 0.3333, 0.1667, 0.0706], ["N", 0.5, 0.5, 0.0706], ["N", 0.6667, 0.8333, 0.0706], ["N", 0.5, 0.0, 0.0706], ["N", 0.6667, 0.3333, 0.0706], ["N", 0.8333, 0.6667, 0.0706], ["N", 0.8333, 0.1667, 0.0706], ["Ga", 0.0, 0.5, 0.1133], ["Ga", 0.1667, 0.8333, 0.1133], ["Ga", 0.0, 0.0, 0.1133], ["Ga", 0.1667, 0.3333, 0.1133], ["Ga", 0.3333, 0.6667, 0.1133], ["Ga", 0.3333, 0.1667, 0.1133], ["Ga", 0.5, 0.5, 0.1133], ["Ga", 0.6667, 0.8333, 0.1133], ["Ga", 0.5, 0.0, 0.1133], ["Ga", 0.6667, 0.3333, 0.1133], ["Ga", 0.8333, 0.6667, 0.1133], ["Ga", 0.8333, 0.1667, 0.1133], ["N", 0.1667, 0.6667, 0.1273], ["N", 0.3333, 1.0, 0.1273], ["N", 0.1667, 0.1667, 0.1273], ["N", 0.3333, 0.5, 0.1273], ["N", 0.5, 0.8333, 0.1273], ["N", 0.5, 0.3333, 0.1273], ["N", 0.6667, 0.6667, 0.1273], ["N", 0.8333, 1.0, 0.1273], ["N", 0.6667, 0.1667, 0.1273], ["N", 0.8333, 0.5, 0.1273], ["N", 0.0, 0.8333, 0.1273], ["N", 1.0, 0.3333, 0.1273], ["Ga", 0.1667, 0.6667, 0.17], ["Ga", 0.3333, 1.0, 0.17], ["Ga", 0.1667, 0.1667, 0.17], ["Ga", 0.3333, 0.5, 0.17], ["Ga", 0.5, 0.8333, 0.17], ["Ga", 0.5, 0.3333, 0.17], ["Ga", 0.6667, 0.6667, 0.17], ["Ga", 0.8333, 1.0, 0.17], ["Ga", 0.6667, 0.1667, 0.17], ["Ga", 0.8333, 0.5, 0.17], ["Ga", 0.0, 0.8333, 0.17], ["Ga", 1.0, 0.3333, 0.17], ["N", 0.0, 0.5, 0.1839], ["N", 0.1667, 0.8333, 0.1839], ["N", 0.0, 0.0, 0.1839], ["N", 0.1667, 0.3333, 0.1839], ["N", 0.3333, 0.6667, 0.1839], ["N", 0.3333, 0.1667, 0.1839], ["N", 0.5, 0.5, 0.1839], ["N", 0.6667, 0.8333, 0.1839], ["N", 0.5, 0.0, 0.1839], ["N", 0.6667, 0.3333, 0.1839], ["N", 0.8333, 0.6667, 0.1839], ["N", 0.8333, 0.1667, 0.1839], ["Ga", 0.0, 0.5, 0.2266], ["Ga", 0.1667, 0.8333, 0.2266], ["Ga", 0.0, 0.0, 0.2266], ["Ga", 0.1667, 0.3333, 0.2266], ["Ga", 0.3333, 0.6667, 0.2266], ["Ga", 0.3333, 0.1667, 0.2266], ["Ga", 0.5, 0.5, 0.2266], ["Ga", 0.6667, 0.8333, 0.2266], ["Ga", 0.5, 0.0, 0.2266], ["Ga", 0.6667, 0.3333, 0.2266], ["Ga", 0.8333, 0.6667, 0.2266], ["Ga", 0.8333, 0.1667, 0.2266], ["N", 0.1667, 0.6667, 0.2406], ["N", 0.3333, 1.0, 0.2406], ["N", 0.1667, 0.1667, 0.2406], ["N", 0.3333, 0.5, 0.2406], ["N", 0.5, 0.8333, 0.2406], ["N", 0.5, 0.3333, 0.2406], ["N", 0.6667, 0.6667, 0.2406], ["N", 0.8333, 1.0, 0.2406], ["N", 0.6667, 0.1667, 0.2406], ["N", 0.8333, 0.5, 0.2406], ["N", 0.0, 0.8333, 0.2406], ["N", 1.0, 0.3333, 0.2406], ["H", 0.3333, 1.0, 0.2628], ["H", 0.1667, 0.1667, 0.2628], ["H", 0.3333, 0.5, 0.2628], ["H", 0.5, 0.8333, 0.2628], ["H", 0.6667, 0.6667, 0.2628], ["H", 0.6667, 0.1667, 0.2628], ["H", 0.8333, 0.5, 0.2628], ["H", 0.0, 0.8333, 0.2628], ["H", 1.0, 0.3333, 0.2628], ["O", 0.4015, 0.9576, 0.8095], ["Sm", 0.0552, 0.0971, 0.7349], ["Sm", 0.2022, 0.687, 0.6697], ["O", 0.6647, 0.3654, 0.7646], ["O", 0.8734, 0.7459, 0.7942], ["Sm", 0.7376, 0.1998, 0.7385], ["O", 0.0453, 0.6143, 0.8162], ["O", 0.2028, 0.8335, 0.8552], ["O", 0.8884, 0.9132, 0.7131], ["O", 0.4713, 0.5091, 0.9677], ["Sm", 0.3562, 0.4701, 0.679], ["O", 0.3363, 0.841, 0.7075], ["Sm", 0.4914, 0.82, 0.7975], ["O", 0.1672, 0.2919, 0.8018], ["O", 0.3461, 0.185, 0.9587], ["O", 0.7744, 0.5859, 0.7215], ["O", 0.968, 0.9344, 0.8482], ["O", 0.033, 0.6662, 0.7072], ["Sm", 0.9923, 0.6091, 0.8671], ["O", 0.1542, 0.2484, 0.6967], ["O", 0.8404, 0.6789, 0.6514], ["O", 0.5203, 0.5501, 0.8476], ["O", 0.3043, 0.6173, 0.7806], ["O", 0.1767, 0.8608, 0.6515], ["O", 0.1855, 0.5156, 0.702], ["Sm", 0.5431, 0.4673, 0.7422], ["O", 0.9729, 0.1525, 0.8655], ["Sm", 0.6592, 0.8292, 0.7187], ["O", 0.1472, 0.8515, 0.9603], ["Sm", 0.1925, 0.6314, 0.741], ["Si", 0.3317, 0.5023, 0.9542], ["Sm", 0.1687, 0.8609, 0.8062], ["Si", 0.8945, 0.5429, 0.7235], ["O", 0.831, 0.3905, 0.7072], ["O", 0.6096, 0.2781, 0.6508], ["O", 0.8475, 0.9182, 0.8984], ["O", 0.3899, 0.2554, 0.819], ["O", 0.5558, 0.3789, 0.9042], ["Si", 0.3192, 0.7951, 0.8642], ["O", 0.9392, 0.215, 0.7315], ["O", 0.3451, 0.7003, 0.84], ["O", 0.5287, 0.506, 0.6491], ["Sm", 0.7301, 0.7403, 0.8576], ["O", 0.6441, 0.7136, 0.765], ["Si", 0.6654, 0.0168, 0.664], ["Sm", 0.3857, 0.5735, 0.879], ["O", 0.1836, 0.0503, 0.6948], ["O", 0.3361, 0.6489, 0.9606], ["O", 0.0093, 0.4976, 0.9599], ["O", 0.9246, 0.3804, 0.8795], ["Sm", 0.1584, 0.4876, 0.8147], ["O", 0.0405, 0.2879, 0.9134], ["O", 0.1476, 0.2975, 0.6488], ["Sm", 0.6275, 0.5595, 0.933], ["Sm", 0.8293, 0.5247, 0.7963], ["Sm", 0.491, 0.1687, 0.7857], ["O", 0.8084, 0.1334, 0.9586], ["O", 0.2515, 0.6861, 0.8919], ["Sm", 0.9534, 0.8443, 0.9374], ["O", 0.3081, 0.192, 0.6506], ["O", 0.1534, 0.0601, 0.794], ["O", 0.1668, 0.4119, 0.8615], ["Si", 0.7499, 0.2058, 0.8182], ["O", 0.5161, 0.8883, 0.7498], ["O", 0.6693, 0.0381, 0.6991], ["O", 0.6703, 0.3223, 0.9573], ["O", 0.4886, 0.3416, 0.7018], ["O", 0.3378, 0.4573, 0.9213], ["O", 0.2619, 0.8601, 0.7596], ["O", 0.3479, 0.2721, 0.7643], ["O", 0.1908, 0.3714, 0.9669], ["Sm", 0.5605, 0.3692, 0.8554], ["O", 0.6892, 0.0935, 0.8454], ["Si", 0.3984, 0.9249, 0.7375], ["O", 0.7062, 0.8139, 0.9609], ["O", 0.4788, 0.905, 0.8766], ["Si", 0.0256, 0.3114, 0.8793], ["Si", 0.2692, 0.2296, 0.7955], ["O", 0.6844, 0.1214, 0.788], ["Sm", 0.4955, 0.1696, 0.9287], ["O", 0.4955, 0.1474, 0.8735], ["Si", 0.9845, 0.0168, 0.8786], ["Sm", 0.9619, 0.088, 0.8139], ["Sm", 0.1776, 0.2066, 0.9343], ["Si", 0.1602, 0.1552, 0.6682], ["O", 0.8199, 0.6442, 0.961], ["O", 0.6703, 0.8762, 0.6551], ["O", 0.6869, 0.3099, 0.8224], ["Sm", 0.9917, 0.8339, 0.6825], ["O", 0.3491, 0.6353, 0.6494], ["O", 0.118, 0.0521, 0.8981], ["O", 0.5079, 0.6101, 0.7122], ["O", 0.8723, 0.9699, 0.7719], ["O", 0.0067, 0.4923, 0.6524], ["Sm", 0.9902, 0.3192, 0.6833], ["Si", 0.777, 0.8124, 0.7851], ["Sm", 0.8583, 0.318, 0.9323], ["O", 0.022, 0.0243, 0.652], ["O", 0.9584, 0.5321, 0.7554], ["Sm", 0.6842, 0.4754, 0.6737], ["O", 0.6776, 0.1223, 0.9035], ["O", 0.787, 0.5728, 0.8506], ["Sm", 0.6522, 0.9265, 0.93], ["O", 0.4749, 0.0943, 0.7351], ["O", 0.8062, 0.1545, 0.651], ["O", 0.4954, 0.9802, 0.9553], ["O", 0.9905, 0.692, 0.9098], ["O", 0.0257, 0.0399, 0.9626], ["Si", 0.5882, 0.0749, 0.8731], ["O", 0.7126, 0.8469, 0.8153], ["Sm", 0.4197, 0.1201, 0.6824], ["O", 0.918, 0.2815, 0.8163], ["O", 0.5967, 0.705, 0.9016], ["O", 0.5167, 0.9999, 0.6519], ["Sm", 0.1635, 0.6911, 0.9372]]}, "definitions": "The barrier for holes is the channel's valence edge less the insulator's, and that for electrons is the insulator's conduction edge less the channel's. By our own rule, the glass's valence edge passes over one filled level for every 20 anions, which in oxides usually puts it 0.2 to 0.7 eV under the highest, and with nitrogen can put it further. Its conduction edge passes over up to as many empty levels that are spread over fewer than ten atoms.", "run_times": ["r²SCAN and HSE06 on the channel's crystal in our DFT code (4 atoms): 11 s on 16 vCPUs (Intel Xeon).", "melt, quench and vibrations of the glass with PET-MAD, 6 runs (98 atoms): 965 to 2,039 s each on 4 vCPUs (AMD EPYC, Intel Xeon).", "r²SCAN relaxation of the glass in our DFT code, 6 runs (98 atoms): 148 to 1,023 s each on 16 vCPUs (Intel Xeon).", "levels of the glass in our DFT code, once with HSE06 and twice with dielectric-dependent PBE0, 6 runs (98 atoms): 251 to 638 s each on 16 vCPUs (Intel Xeon).", "melt and quench of the insulator on the channel with PET-MAD, 10 runs (283 atoms): 1,147 to 3,467 s each on 16 vCPUs (AMD EPYC).", "r²SCAN relaxation of the stack in our DFT code, 10 runs (373 atoms): 385 to 1,475 s each on 16 vCPUs (AMD EPYC, Intel Xeon)."]}